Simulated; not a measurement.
{"material": "amorphous Ge₁₈Ga₁₆Te₆₆", "family": "selector and phase-change alloys", "design": {"base": "Te", "second": "Ge", "second_percent": 18, "third": "Ga", "third_percent": 16, "fourth": null, "fourth_percent": 0}, "nominal_atomic_percent": {"Ga": 16.0, "Ge": 18.0, "Te": 66.0}, "method": "A learned potential (a NEP) cooled 6 melts of about 100 atoms (starting temperature 1200 K) at 0.7 K/ps, under 0.3 GPa, and another, PET-MAD, annealed them. r²SCAN+rVV10 then relaxed each glass's atoms and volume at 0 K. The melts were cooled under a load, which was chosen to bring six trial glasses near their measured densities. So fast a quench leaves more disorder than a real glass has, and the composition may really crystallise or unmix. The cells were relaxed in r²SCAN+rVV10 at one k-point, without spin, first by VASP and then more tightly by our DFT code, which moved a cell's atoms by up to 1.22 Å. The density, the neighbours, the spectrum and HSE06's levels are our DFT code's, of the cells as it left them. The moduli, the formation energy and any dielectric constant are VASP's, of the cells as VASP had left them. A cell counts as relaxed if no force is over 0.15 eV/Å. A learned potential proposes how the ions follow a strain or a field, and directions in which it slides are pinned. That can leave one cell's modulus a fifth too high. The moduli are Voigt's averages, an upper bound. Neighbours are counted within 0.4 Å of the sum of their covalent radii but not across four-membered rings, and their means are over the atoms. The mean bond length averages each kind of bond's median. The formation energy is from the elements' crystals and molecules, whose runs had their own cutoff and k-meshes, with no correction. The electrons' responses are plain r²SCAN's. The spectrum is our DFT code's, of independent electrons on a 2×2×2 mesh, with the empty bands raised by HSE06's shift. Tauc's line is fitted where α is 100,000 to 400,000 per cm. The index is at 1550 nm, from that spectrum alone. The index leaves out the defects' absorption, below the Tauc gap or under 0.25 eV in r²SCAN. A nearly gapless cell's index can be a fifth from the others'. The gap between a cell's HSE06 levels is left out where its gap at Γ in r²SCAN+rVV10 is under 0.25 eV, as such a cell may have a lower state with spin.", "check_against_measurements": {"summary": "Against measurements on chalcogenide films and glasses, this method's mean error, and its root-mean-square error in a change, were: density 3% low and 4% (32 cases, and 1 with no value); Young's modulus 14% low and 20% (32 cases); index 7% high and 11% (18 cases); dielectric constant κ 4% high and 24% (8 cases, and 2 with no value); Tauc gap 22% low and 29% (27 cases). Over amorphous materials of all sorts, they were 1% high and 2% for 50 bond lengths, and 1% high and 13% for 53 coordination numbers. Between like materials the Tauc gap did no better than predicting no change. There were too few cases to judge dielectric constant κ. No formation energy or thermal conductivity was compared. The check didn't have our DFT code's relaxation, spectra and levels, so the errors with those are untested.", "properties": {"density": {"bar": "met", "least_change_taken_as_resolved": "10%"}, "Young's modulus": {"bar": "missed, with an error in a change of 20%, against a bar of 13% and 44% for predicting no change", "least_change_taken_as_resolved": "22%"}, "refractive index": {"bar": "missed, with an error in a change of 11%, against a bar of 3.5% and 22% for predicting no change", "least_change_taken_as_resolved": "13%"}, "mean bond length": {"bar": "missed, with an error in a change of 2.7% among films, against a bar of 2% and 22% for predicting no change", "least_change_taken_as_resolved": "4%"}, "mean coordination number": {"bar": "missed, with an error in a change of 13% (15% among films), against a bar of 10% and 69% for predicting no change", "least_change_taken_as_resolved": "17%"}}, "failed": {"Tauc gap, between like materials": "an error in a change of 29%, against a bar of 9% and 24% for predicting no change"}}, "density_g_per_cm3": {"mean": 5.401, "standard_error": 0.03, "cells": 6}, "youngs_modulus_gpa": null, "refractive_index": {"mean": 3.992, "standard_error": 0.033, "cells": 6}, "tauc_gap_ev": {"mean": 0.634, "standard_error": 0.031, "cells": 6}, "mean_coordination": {"mean": 2.903, "standard_error": 0.018, "cells": 6}, "mean_bond_length_angstrom": {"mean": 2.682, "standard_error": 0.008, "cells": 6}, "formation_energy_ev_per_atom": {"mean": -0.08, "standard_error": 0.001, "cells": 6}, "reuss_lower_bound_on_youngs_modulus_gpa": null, "neighbours": {"Ga": {"Ge": {"number": 0.042, "median_distance_angstrom": 2.493}, "Te": {"number": 3.958, "median_distance_angstrom": 2.641}}, "Ge": {"Ga": {"number": 0.037, "median_distance_angstrom": 2.493}, "Ge": {"number": 0.148, "median_distance_angstrom": 2.534}, "Te": {"number": 3.398, "median_distance_angstrom": 2.673}}, "Te": {"Ga": {"number": 0.96, "median_distance_angstrom": 2.641}, "Ge": {"number": 0.927, "median_distance_angstrom": 2.673}, "Te": {"number": 0.566, "median_distance_angstrom": 2.867}}}, "spectrum": {"note": "Near and below the gap it includes the defect states that so fast a quench leaves. There one cell's transition can dominate, and so coarse a mesh can exaggerate it. Points that those lowest transitions dominate are left out.", "photon_energy_ev": [0.1, 1.1, 1.6, 2.1, 2.6, 3.1, 3.6], "epsilon_2": [0.0, 5.203, 8.575, 11.069, 11.992, 12.166, 12.198]}, "each_cells_hse06_gap_between_levels_at_gamma_ev": null, "hse06_shift_of_the_spectrum_ev": 0.308, "each_cells_refractive_index": [3.979, 3.85, 4.052, 3.998, 4.053, 4.184], "notes_on_the_results": {"why_null": "Values of each_cells_hse06_gap_between_levels_at_gamma_ev, youngs_modulus_gpa and reuss_lower_bound_on_youngs_modulus_gpa that aren't known to be sound are left out.", "remarks": ["Cell 1 gave no response to a field. The electrons didn't reach self-consistency.", "Cell 3 gave no response to a field. As VASP had left it, its ε∞ was very uneven or far too large, as a level in the gap can make it, and is left out.", "Cell 4 gave no response to a field. As VASP had left it, its gap in r²SCAN is under 0.25 eV, which is too narrow for a finite field.", "HSE06's highest filled and lowest empty levels at Γ may be a defect's.", "HSE06's shift is how much further apart it puts the six levels on each side of the gap, on average, than r²SCAN does.", "Tauc's line is fitted to the cells' mean r²SCAN spectrum of independent electrons, raised by HSE06's shift, where α is 100,000 to 400,000 cm⁻¹.", "The cells that have a spectrum have a mean density of 5.401 g/cm³.", "These cells' mean spectrum absorbs at the index's wavelength (α is about 50,000 cm⁻¹), so that figure is the real part."]}, "run_times": ["melt and quench on a learned NEP in LAMMPS, and an anneal on PET-MAD-S 1.6, 6 runs (100 atoms): 905 to 1,063 s each on 4 vCPUs (AMD EPYC).", "r²SCAN+rVV10 relaxation in our DFT code, 6 runs (100 atoms): 89 to 375 s each on 8 vCPUs (AMD EPYC).", "r²SCAN optical spectrum and HSE06 levels in our DFT code, 6 runs (100 atoms): 125 to 236 s each on 16 vCPUs (AMD EPYC)."]}